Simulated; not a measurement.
{"formula": "BaO", "space_group": "Fm-3m", "property": "the optical frequencies, with the atoms that move in each", "method": {"name": "lattice dynamics at Γ, starting from the crystal as relaxed in HSE06", "program": "our DFT code", "run_in": "HSE06", "as_run": ["Our DFT code calculated the vibrations at Γ by perturbation theory in HSE06, for the relaxed crystal."], "in_general": "The harmonic frequencies at the zone centre of the primitive cell are calculated in the ground state's own method and magnetic order, for a metal or an insulator. They leave out the longitudinal shift, anharmonicity and the rest of the zone, so they can't show that a crystal is stable. Against 15 or more crystals' measurements, r²SCAN's and HSE06's highest frequency was typically 2 or 3% off, more if soft. Our DFT code gives the force constants, or VASP the forces on displaced atoms, from which our own scripts take them. The scripts impose the crystal's symmetry and the acoustic sum rule, and find the modes."}, "notes": ["Our DFT code calculated the vibrations at Γ by perturbation theory in HSE06, for the relaxed crystal."], "values": {"lowest_optical_vibration_at_Γ_in_cm⁻¹": 96, "highest_vibration_at_Γ_without_the_longitudinal_shift_in_cm⁻¹": 96}, "structure": {"cell": {"a": 5.532}, "sites": [["Ba", "4a", 0, 0, 0], ["O", "4b", 0.5, 0.5, 0.5]], "relaxed_in": "HSE06", "starting_structure": "a measured one from the Crystallography Open Database"}, "notes_on_the_results": {"notes": ["Optical vibrations at Γ in cm⁻¹: 96 (×3). Its kinetic energy is 90% O and 10% Ba. In a polar crystal these are the transverse frequencies.", "Each element's frequency in cm⁻¹, if one of its atoms moved in every primitive cell, all in step, with the other atoms held, as a root mean square over sites and directions: Ba 31 and O 91. That leaves out the forces between an atom and its own copies, the nearest 3.9 Å away, so an atom that moved alone could be far faster. The root mean square of all the frequencies at Γ, with the three acoustic ones as zero, is 68 cm⁻¹."]}, "run_times": {"this_calculation": ["Our DFT code, HSE06 DFPT Γ-point phonons with their ground state (2 atoms, 7×7×7 k-mesh): 25 s on 16 vCPUs (Intel Xeon)."]}}